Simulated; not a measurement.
{"formula": "C12H16CdN2O10", "space_group": "P-1", "property": "spin–orbit splittings at the band edges", "method": {"name": "r²SCAN with spin–orbit coupling", "program": "dft", "known_error": "In our tests on 11 semiconductors with no atom heavier than tellurium, r²SCAN's split-off energies were typically 5% under the measured ones (in Carrier and Wei, arXiv:cond-mat/0403409), while its gaps are usually too narrow, and its spin splittings have had only one test against measurement (Sakano et al., arXiv:1205.3005)."}, "notes": ["The bands, and so the gap, were made self-consistent with spin–orbit coupling, with no atom moved.", "The crystal has an inversion, which with time reversal keeps every level twofold, so no band's spins are split.", "Coordinates of k are in the reciprocal axes of the conventional cell.", "The remaining notes are on the crystal's structure and ground state.", "In a crystal of molecules, the gap in r²SCAN+rVV10 was typically 35 to 45% narrower than by G₀W₀ in our tests."], "structure": {"cell": {"a": 7.212, "b": 7.074, "c": 8.828, "alpha": 72.55, "beta": 66.47, "gamma": 62.5}, "sites": [["N", "2i", 0.0575, 0.8606, 0.2548], ["H", "2i", 0.1655, 0.6597, 0.6815], ["H", "2i", 0.2291, 0.2318, 1.0092], ["H", "2i", 0.2535, 0.1378, 0.6204], ["H", "2i", 0.2616, 0.5534, 1.0028], ["H", "2i", 0.3096, 0.2206, 0.8167], ["H", "2i", 0.3727, 0.8541, 0.1499], ["H", "2i", 0.3964, 0.6681, 0.8373], ["H", "2i", 0.5184, 0.7117, 0.518], ["Cd", "1a", 0, 0, 0], ["C", "2i", 0.0612, 0.2539, 0.4526], ["C", "2i", 0.0966, 0.1762, 0.6075], ["C", "2i", 0.1377, 0.7138, 0.5607], ["C", "2i", 0.2365, 0.3037, 0.3029], ["C", "2i", 0.2514, 0.823, 0.2647], ["C", "2i", 0.297, 0.7537, 0.4161], ["O", "2i", 0.2074, 0.3544, 0.1628], ["O", "2i", 0.2622, 0.1446, 0.9266], ["O", "2i", 0.2487, 0.6734, 0.9106], ["O", "2i", 0.4014, 0.2956, 0.3276], ["O", "2i", 0.4969, 0.7287, 0.4091]], "relaxed_in": "r²SCAN+rVV10", "starting_structure": "a measured one from the Crystallography Open Database"}, "values": {"r²SCAN_gap_without_the_coupling_eV": 3.2, "r²SCAN_gap_with_the_coupling_eV": 3.2, "valence_top_at": "zone-boundary point k = (0.5, 0.5, 0)", "conduction_bottom_at": "zone-boundary point k = (0, 0, 0.5)", "valence_spin_splitting_meV": 0, "valence_spin_splitting_coefficient_α_eV_Å": 0, "conduction_spin_splitting_meV": 0, "conduction_spin_splitting_coefficient_α_eV_Å": 0}, "ground_state": {"method": "r²SCAN+rVV10", "program": "dft", "energy_above_hull_meV_per_atom": 151, "magnetic_order": "none"}, "notes_on_the_results": {"notes": ["Without the coupling, neither edge is a threefold level that lies clear of the other bands, so no split-off energy is given.", "The remaining notes are on the crystal's structure and ground state.", "Its volume ends 6% smaller than in the measured structure from which it began. The calculation leaves out thermal and zero-point expansion."]}, "run_times": {"this_property": ["r²SCAN single point, 2 runs (41 atoms): 14 s (36 k-points) and 29 s (120 k-points) on 16 vCPUs (Intel Xeon).", "r²SCAN single point with band energies, 2 runs (41 atoms, 36 k-points): 14 s (bands at 44 k-points) and 21 s (bands at 131 k-points) on 16 vCPUs (Intel Xeon).", "r²SCAN+SOC single point with band energies (41 atoms, 36 k-points, with a search for the band edges over many further k-points): 37 s on 16 vCPUs (Intel Xeon).", "Together these used 31 vCPU-minutes."]}}